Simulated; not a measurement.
{"title": "Diffusion of Cr through Mo₃Al, by Mo vacancies", "series": ["Cr in intermetallic compounds, on a host atom's site", "Guests in Mo₃Al, on the Mo site"], "method": "Plane-wave PAW DFT in our DFT code, in a neutral periodic cell of the ideal crystal, of fixed size, at 0 K, with no zero-point energy or spin–orbit coupling. The learned potential PET-MAD-S 1.6 proposed starting structures, and gives none of the values. r²SCAN relaxed them with quicker settings: a 2×2×2 k-mesh, a smearing of 0.2 eV, coarser grids, larger cores for a host's late metals, and plane waves that fade out around 390 eV. r²SCAN's energies are single points at those structures, on a 5×5×5 mesh (interpolated from a coarser one) with that cutoff at 510 eV and a search for lower electronic and magnetic states, and are extrapolated from a smearing of 0.1 eV to none. PBEsol, RPBE and optB86b-vdW gave single points on the coarse mesh, with spin only where r²SCAN has moments and with those structures stretched to each one's own lattice, and take r²SCAN's correction for the mesh.", "search": "The potential found 18 forms and tried 78 paths between them. r²SCAN then made 16 relaxations, screened the saddles that could matter by single points, and made 8 climbing-image elastic bands, from bent starts. No saddle's vibrations were calculated. The search allows one vacancy, within 4.7 Å of the guest, and at most one host atom on a wrong site, so it leaves out clusters of vacancies. This is diffusion through the perfect lattice, while in a real film grain boundaries are often much faster.", "definitions": "The migration barrier is the highest saddle of the lowest path found on which the guest can travel without end, over the defect's lowest form. The pair has to travel as a whole, so the vacancy must also get round the guest, or leave it and come back. A binding energy is positive where the two attract. The activation energies are the highest saddle over the lone guest on its site, with and without the cost of making the vacancy, and hold at low temperature while few guests are paired. But where a vacancy costs less than the binding energy, most guests on these sites are paired in equilibrium, so the one with equilibrium vacancies counts from the pair, and equals the migration barrier. Clusters aren't allowed for. A guest that prefers another sort of site has to pay that difference too. A removed host atom goes to a reservoir at either of two limits. Each is where the host meets that pure element (body-centred cubic Mo; face-centred cubic Al) or, if that comes first, where the other element's vacancies cost nothing. Each method has its own limits, which are named as in r²SCAN. These are outer bounds, which ignore antisites, the host's other compounds and any that the guest would form. A relaxation volume is by how much the defect would swell a free crystal, and directions are on the conventional cell's three axes.", "known_errors": "Against measurements, the main method's activation energies with equilibrium vacancies, taken at a pure element's chemical potential or midway between the two and not at these records' narrower limits, were 51% off on average (2.25 eV, and at worst 101% too high, for Mo in MoSi₂) for 10 cases in TiC, ZrC, NbC, NiAl, MoSi₂, TiSi₂, CoSi₂ and TiN, and 9 were too high. That misses our mark for the values. The other functionals erred alike. The cell's size and the search's limits explain a part. The rest, which wasn't tested, is probably that real samples are off stoichiometry, and diffuse by clusters of defects or along boundaries. So diffusion in a real film may be many decades faster. The barrier wasn't checked apart from the other terms. In tests, a final mesh 1.6 times as dense moved 9 barriers by 0.01 eV on average (0.4% of their size, and 0.03 eV at most), and 21 vacancies' formation energies by 0.03 eV on average (1.4% of their size, and 0.13 eV at most). Cells of twice the size moved 14 barriers by 0.09 eV on average (3.0% of their size, and 0.39 eV at most), and 12 vacancies' formation energies by 0.07 eV on average (2.3% of their size, and 0.29 eV at most). VASP in our DFT code's place moved 7 barriers by 0.01 eV on average (0.3% of their size, and 0.02 eV at most), and 4 vacancies' formation energies by 0.01 eV on average (0.3% of their size, and 0.02 eV at most). The search can miss a lower path or form. Of 53 routes that a test searched again, twice as hard and with other potentials, 4 ended with a saddle or a resting form over 0.1 eV lower, and 2 with one that much higher, by up to 23% of the barrier. Binding energies are less sure in proportion. The denser mesh moved 7 of them by 0.03 eV on average (9% of their size, and 0.06 eV at most), and the larger cells moved 10 by 0.04 eV (10%, and 0.14 eV at most).", "doubts": ["Some of these results are doubtful; see the notes after them."], "host": {"name": "Mo₃Al", "structure": "Cr₃Si type (A15)", "space_group": "Pm-3n (223)", "r²SCAN lattice constants, Å": [4.947, 4.947, 4.947], "r²SCAN bulk modulus, GPa": 235, "supercell": "128 sites, at least 13.99 Å from their images", "formation energy, eV per atom": {"r²SCAN": -0.26, "PBEsol": -0.24, "RPBE": -0.23, "optB86b-vdW": -0.23}, "r²SCAN mean Bader charges, e": {"Mo": -0.39, "Al": 1.17}, "r²SCAN chemical potentials, in eV from the pure elements'": {"Mo-rich": {"Mo": 0.0, "Al": -1.03}, "Al-rich": {"Mo": -0.34, "Al": 0.0}}}, "values": {"migration barrier, eV": {"r²SCAN": 3.25, "PBEsol": 3.16, "RPBE": 2.96, "optB86b-vdW": 3.02}, "vacancy's formation energy, eV": {"against pure Mo": {"r²SCAN": 3.36, "PBEsol": 3.35, "RPBE": 3.05, "optB86b-vdW": 3.2}, "Mo-rich": {"r²SCAN": 3.36, "PBEsol": 3.35, "RPBE": 3.05, "optB86b-vdW": 3.2}, "Al-rich": {"r²SCAN": 3.02, "PBEsol": 3.03, "RPBE": 2.74, "optB86b-vdW": 2.9}}, "activation energy with equilibrium vacancies, eV": {"Mo-rich": {"r²SCAN": 6.51, "PBEsol": 6.46, "RPBE": 5.96, "optB86b-vdW": 6.17}, "Al-rich": {"r²SCAN": 6.17, "PBEsol": 6.14, "RPBE": 5.65, "optB86b-vdW": 5.87}}, "binding energy of the lowest pair, eV": {"r²SCAN": 0.09, "PBEsol": 0.05, "RPBE": 0.05, "optB86b-vdW": 0.05}, "activation energy at a fixed concentration of vacancies, eV": {"r²SCAN": 3.15, "PBEsol": 3.11, "RPBE": 2.91, "optB86b-vdW": 2.97}, "r²SCAN binding energy of a pair 4.63 Å apart, partly with the quicker settings, eV": 0.01, "the path's highest hop that moves the guest": {"in which": "the guest moves 3.19 Å", "its top over the lowest pair, eV": {"r²SCAN": 2.71, "PBEsol": 3.07, "RPBE": 2.72, "optB86b-vdW": 2.91}}, "directions": "That barrier is for travel in all three dimensions.", "agreement": "r²SCAN, PBEsol, RPBE and optB86b-vdW put the migration barrier from 2.96 to 3.25 eV, a spread of 9% of r²SCAN's value."}, "rates": {"about": "Each is log₁₀ of a rate in s⁻¹, as ν exp(−E/kT) with that functional's energy. ν is 4.1 THz, the frequency in a sine-shaped well of the limiting hop's r²SCAN height, length and mass. That leaves out the entropy and the number of equivalent hops, which can add two or more decades, and an error of 0.1 eV is 0.75 decades at 400 °C.", "one pair's passages over the highest saddle": {"100 °C": {"r²SCAN": -31.2, "PBEsol": -30.1, "RPBE": -27.4, "optB86b-vdW": -28.2}, "400 °C": {"r²SCAN": -11.7, "PBEsol": -11.1, "RPBE": -9.5, "optB86b-vdW": -10.0}, "800 °C": {"r²SCAN": -2.6, "PBEsol": -2.2, "RPBE": -1.3, "optB86b-vdW": -1.6}}}, "the lowest form, in r²SCAN": {"form": "The guest is on a site of Mo, 0.09 Å from its centre. Empty site: Mo (3.1 Å from the guest).", "guest's nearest atoms' distances, Å": {"Mo": [2.44, 2.44, 2.95, 2.96, 2.98, 2.99, 3.03, 3.03, 3.14], "Al": [2.69, 2.69, 2.73, 2.79]}, "guest's Bader charge, e": 0.17, "guest's Bader volume, Å³": 13.2, "guest's moment, μB": 1.68, "relaxation volume, Å³": -6.8, "guest's moment in the other methods, μB": {"PBEsol": 0.0, "RPBE": 0.0, "optB86b-vdW": 0.0}, "atoms around the guest (x y z from it, Å)": "Mo -2.44 0.05 0.08; Mo 2.44 0.02 0.05; Al -1.23 0.05 -2.39; Al 1.22 -2.40 0.08; Al 1.21 2.44 0.13; Al -1.18 0.10 2.52; Mo 1.23 -1.19 -2.40; Mo -1.24 -2.42 -1.17; Mo 1.23 1.28 -2.40; Mo -1.24 -2.39 1.31; Mo -1.23 2.51 -1.16; Mo 1.24 -1.10 2.54; Mo -1.27 2.55 1.31"}, "the highest saddle, in r²SCAN": {"on a hop in which": "an atom of Mo moves 3.11 Å", "that atom's nearest atoms' distances, Å": {"Al": [2.47, 2.47], "Mo": [2.51, 2.51, 3.1, 3.11], "Cr": [2.53]}, "guest's nearest atoms' distances, Å": {"Mo": [2.41, 2.41, 2.53, 2.9, 2.9, 2.97, 2.97, 3.01, 3.01], "Al": [2.64, 2.65, 2.99, 3.0]}, "guest's Bader charge, e": 0.06, "guest's Bader volume, Å³": 12.5, "guest's moment, μB": 1.04, "relaxation volume, Å³": -4.6, "guest's moment in the other methods, μB": {"PBEsol": 0.0, "RPBE": 0.0, "optB86b-vdW": 0.0}, "atoms around the guest (x y z from it, Å)": "Mo -2.40 0.13 0.13; Mo 2.40 0.13 0.13; Mo 0.00 1.79 1.78; Al -1.23 0.12 -2.34; Al 1.23 -2.34 0.13; Mo 1.24 -1.13 -2.36; Mo -1.24 -2.36 -1.13; Mo -1.19 2.54 -0.98; Mo 1.20 -0.98 2.54; Al 1.37 2.66 -0.08; Al -1.37 -0.08 2.67; Mo 1.24 1.34 -2.39; Mo -1.24 -2.39 1.34"}, "path": {"about": "Energies here are r²SCAN's with the quicker settings, over form A, which is the lowest with the final ones. These hops can be repeated without end, and each round advances the guest by 2.47 Å along [0 1 0] on average.", "forms": {"A": {"energy, eV": 0.0, "form": "The guest is on a site of Mo, 0.09 Å from its centre. Empty site: Mo (3.1 Å from the guest)."}}, "hops": [{"from": "A", "to": "A", "in which": "an atom of Mo moves 3.11 Å", "top, eV": 3.19}, {"from": "A", "to": "A", "in which": "the guest moves 3.19 Å", "top, eV": 2.7}, {"from": "A", "to": "A", "in which": "an atom of Mo moves 3.11 Å", "top, eV": 3.19}, {"from": "A", "to": "A", "in which": "an atom of Mo moves 2.3 Å", "top, eV": 1.42}]}, "notes_on_the_results": {"doubts": ["A host atom's hop limits the path, and atoms can take wrong sites well under its top. Cycles with two host atoms on wrong sites weren't tried, so the barrier is an upper bound."]}, "run_times": ["r²SCAN relaxation of the perfect supercell, in our DFT code (128 atoms): 73 s on 16 vCPUs (AMD EPYC).", "r²SCAN single points at the full cutoff, on the fine mesh with a search for lower electronic states, and on the coarse mesh, in our DFT code, 8 runs (127 to 128 atoms): 35 to 47 s each on one H100.", "single points in PBEsol, RPBE, optB86b-vdW, in our DFT code, 4 runs (127 to 128 atoms): 13 to 195 s each on one H100.", "relaxations of a reference crystal or molecule in each functional, in our DFT code, 8 runs (1 to 8 atoms): 6 to 29 s each on 8 vCPUs (AMD EPYC, Intel Xeon).", "a search for forms and paths with the learned potential PET-MAD-S 1.6, which only proposes structures (127 atoms): 988 s on 8 vCPUs (Intel Xeon).", "a stretch of the search for the lowest path, which is many r²SCAN relaxations and elastic bands, in our DFT code (127 atoms): 518 s on one H100.", "a search for single sites' forms with the learned potential PET-MAD-S 1.6, which only proposes structures, 2 runs (127 to 128 atoms): 99 to 300 s each on 4 vCPUs (AMD EPYC).", "r²SCAN relaxations of one site, in our DFT code, 2 runs (127 to 128 atoms): 239 to 749 s each on 8 vCPUs (AMD EPYC, AMD EPYC 9755)."]}